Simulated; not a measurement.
{"formula": "SrLaPd5Ge2", "space_group": "P4/mmm", "property": "relaxed structure and formation energy", "method": {"name": "r²SCAN", "program": "dft", "known_error": "On alloys and other crystals with few anions or none in our tests, it missed measured formation enthalpies by 0.05 eV per atom and volumes by 1.5% on average. Its competing phases and elements may have used any of our builds. Put on one zero, their energies agreed within 0.13 meV per atom in nine of ten, but about one magnetic run in fifty ended in another state."}, "notes": ["A learned potential took the relaxation's first steps, and DFT finished it. No distortion of lower symmetry was looked for, except any that an order of spins or orbitals brings, so the crystal may be unstable against one.", "The hull is built from a list of measured and predicted phases of these elements, in the same method. Most of those were relaxed by a learned potential and then loosely by DFT, which in a few left the potential's cell as it was.", "In our tests the cohesive energies of 22 transition metals missed by 0.4 eV per atom on average, and a compound carries its elements' errors in proportion.", "The states at the Fermi level are averaged over about 0.1 eV.", "A label such as Pd1 counts that element's sites, in the structure's order.", "Our list of phases has no other structure of this formula, so none was compared."], "values": {"formation_energy_eV_per_atom": -0.718, "energy_above_hull_meV_per_atom": 78, "cohesive_energy_eV_per_atom": 4.49, "band_gap_eV": 0.0, "states_at_fermi_level_per_eV_per_atom": 0.61, "unenhanced_sommerfeld_coefficient_mJ_per_K2_per_mol_of_atoms": 1.44, "density_g_per_cm3": 8.64, "volume_Å3_per_atom": 19.29, "magnetic_order": "none", "dimensions_of_bonding": 3, "is_polar": false, "nearest_neighbours_Å": {"Pd–Ge": 2.46, "Pd–Pd": 3.01, "Sr–Pd": 3.01, "La–Pd": 3.25}, "neighbours": {"Sr": "12 Pd (8 at 3.01 and 4 at 3.14 Å) [cuboctahedron]", "La": "8 Pd at 3.25 Å and 8 Ge at 3.40 Å", "Pd1": "8 Pd at 3.01 Å, 2 Ge at 3.10 Å and 4 Sr at 3.14 Å", "Pd2": "2 Ge at 2.46 Å (129° apart), 2 Sr at 3.01 Å, 6 Pd (2 at 3.01 and 4 at 3.14 Å) and 2 La at 3.25 Å", "Ge": "5 Pd (4 at 2.46 and 1 at 3.10 Å), 1 Ge at 2.61 Å and 4 La at 3.40 Å"}, "lowest_mixture_of_other_formulas": [{"formula": "La4Pd12Ge", "space_group": "Im-3m", "share_of_atoms": 0.3, "formation_energy_eV_per_atom": -0.857, "structure_is_by_analogy": true}, {"formula": "SrPd3Ge", "space_group": "I4_1md", "share_of_atoms": 0.247, "formation_energy_eV_per_atom": -0.696, "structure_is_by_analogy": true}, {"formula": "LaPd3Ge2", "space_group": "C2/m", "share_of_atoms": 0.243, "formation_energy_eV_per_atom": -0.835, "structure_is_from": "Alexandria"}, {"formula": "Sr5Pd6Ge6", "space_group": "Im-3m", "share_of_atoms": 0.21, "formation_energy_eV_per_atom": -0.785, "structure_is_by_analogy": true}], "energy_above_that_mixture_meV_per_atom": 78}, "structure": {"cell": {"a": 4.44, "c": 8.808}, "sites": [["Sr", "1a", 0, 0, 0], ["La", "1b", 0, 0, 0.5], ["Pd", "1c", 0.5, 0.5, 0], ["Pd", "4i", 0, 0.5, 0.2306], ["Ge", "2h", 0.5, 0.5, 0.3517]], "relaxed_in": "r²SCAN", "before_relaxation": {"source": "a calculated one from the Alexandria database", "space_group": "P4/mmm", "cell": {"a": 4.497, "c": 8.786}, "sites": [["Sr", "1a", 0, 0, 0], ["La", "1b", 0, 0, 0.5], ["Pd", "1c", 0.5, 0.5, 0], ["Pd", "4i", 0, 0.5, 0.2323], ["Ge", "2h", 0.5, 0.5, 0.3517]]}}, "notes_on_the_results": {"notes": ["The formation energy is relative to fcc Sr (ferromagnetic in r²SCAN, unlike the real metal; the moments lower that metal by about 8 meV per Sr atom), double hcp La, fcc Pd (ferromagnetic in r²SCAN, unlike the real metal; the moments lower that metal by about 10 meV per Pd atom) and diamond Ge.", "No lower state came from starting with parallel spins."]}, "run_times": {"relaxation_and_ground_state": ["The learned potential PET-MAD, first guess at the structure, which DFT may not use (9 atoms): 21 s on 4 vCPUs (AMD EPYC).", "r²SCAN single point, 5 runs (9 atoms): from 9 s (192 k-points, light settings) to 17 s (512 k-points) on 4 vCPUs (AMD EPYC), summing to 63 s.", "r²SCAN relaxation (9 atoms, 216 k-points, 6 steps): 20 s on 4 vCPUs (AMD EPYC).", "r²SCAN single point with band energies (9 atoms, 294 k-points, bands at 144 k-points): 10 s on 16 vCPUs (AMD EPYC).", "Together these used 9.6 vCPU-minutes."]}}